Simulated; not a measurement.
{"material": "C2/m TaSb₂(10-1) on Pm-3n V₃Si(100)", "family": "joints between two conductors", "design": {"substrate": "V3Si", "film": "TaSb2", "fit": 1}, "method": "One abrupt interface between two stoichiometric slabs in vacuum, at 0 K, with the film strained to the substrate. Indices are on the axes of each space group's standard setting. Each crystal was relaxed beforehand in r²SCAN+rVV10 in VASP. The learned potential PET-MAD ranked its faces and endings, and with D3 chose the arrangement, and but for magnetic metals and some other magnets set the film's thinning and inner displacements and each slab's far face, which DFT holds as they are. r²SCAN+rVV10 in our DFT code (PAW, 480 eV, dipole correction) relaxed up to 6 Å on each side of the interface, and the same atoms of each slab alone, for up to three pairs of endings. The values are those of the pair with the highest work of separation less the cost of its two cuts, which is the potential's less what the bare slabs gain in DFT.", "check_against_measurements": {"summary": "The works were compared with published values for 30 pairs. The 6 pairs of solid elements, whose values rest on estimated surface energies, were 0.27 J/m² off (root mean square), but the 24 of a metal on a carbide, nitride or boride, mostly measured as liquid drops and then raised by 28% (the median by which the solid metals' calculated surface energies exceed their liquids' measured surface tensions), were 1.3 J/m² too high on average, and their differences hardly beat predicting none (1.15 against 1.26 J/m²). The work functions of 41 faces, nearly all of elements, were 0.31 eV off, and 0.11 eV too low on average. Works between other compounds, and the distance, are unchecked. About a fifth of the library was added after this comparison: most of its magnets, ordered alloys and semimetals, every crystal of over 24 atoms, and those with Pr, Nd or a noble gas.", "properties": {"work of separation": {"bar": "missed, with an error in a change of 1.18 J/m², against a bar of 0.45 and 1.44 for predicting no change", "least_change_taken_as_resolved": "1.45 J/m²"}, "contact potential": {"bar": "missed, with an error in a change of 0.41 eV, against a bar of 0.30 and 0.82 for predicting no change", "least_change_taken_as_resolved": "0.45 eV"}}}, "warnings": ["Nothing tests whether the two crystals would react, or whether this interface could be grown. Other faces, endings or oxygen contents can give very different values."], "caution": "Some of these results are doubtful; see the notes after them.", "substrate": {"formula": "V3Si", "space_group": "Pm-3n", "lattice_lengths_A": [4.673, 4.673, 4.673], "face": "(100)", "cells_in_the_ending": 1, "outer_planes_before_relaxing": "V, V₂Si at 1.2 Å, V at 2.3 Å", "bare_work_function_eV": 3.77}, "film": {"formula": "TaSb2", "space_group": "C2/m", "lattice_lengths_A": [10.245, 3.672, 8.328], "face": "(10-1)", "cells_in_the_ending": 1, "outer_planes_before_relaxing": "Sb, Sb at 0.7 Å, Ta at 1.3 Å, Ta at 1.9 Å", "note": "The lattice lengths are the unstrained crystal's, and the bare levels the strained film's.", "bare_work_function_eV": 4.87}, "fit": "4 cells of TaSb₂(10-1) on 6 of V₃Si(100), with [101] along [010], in 131.0 Å² and 192 atoms; the film is strained by −0.2% and −4.5% in the plane and +1.6% along its normal", "values": {"work_of_separation_J_per_m2": 2.29, "shortest_distance_across_A": 2.59, "contact_potential_eV": 1.1}, "standard_errors": {}, "definitions": {"work_of_separation_J_per_m2": "The energy to part the interface into two relaxed slabs, with the film still strained.", "shortest_distance_across_A": "The shortest distance between an atom of the substrate and one of the film.", "contact_potential_eV": "The film's work function less the substrate's, on the bare faces that join."}, "search": ["the learned potential PET-MAD, with D3's dispersion, relaxed 32 placings of 2 pairs of endings, and has a work of separation of 2.61 J/m² for this one", "V₃Si ends, before relaxing and in one cell of its face, in V, V₂Si at 1.2 Å, V at 2.3 Å", "TaSb₂ ends, before relaxing and in one cell of its face, in Sb, Sb at 0.7 Å, Ta at 1.3 Å, Ta at 1.9 Å"], "other_endings": ["in the same DFT with V₃Si ending in V₂Si, V at 1.2 Å, V₂Si at 2.3 Å, which ranks 0.34 J/m² behind: contact potential +0.45 eV and work of separation 1.88 J/m² (its joined cell's furthest atom, of Sb, moved 0.30 Å)"], "bonding": "shortest distance across 2.59 Å (Sb–V, the film's atom first); contacts within 1.17 times their covalent radii and 0.7 Å of both atoms' shortest: Sb–V 23.7 per nm² at 2.59–3.37 Å, Sb–Si 4.6 per nm² at 2.63–2.90 Å, Ta–V 3.8 per nm² at 2.64–3.46 Å", "structure": {"cell_A": [[9.347, 0.0, 0.0], [0.0, 14.02, 0.0], [0.0, 0.0, 35.84]], "symbols": "V V Si V V V Si V V V Si V V V Si V V V Si V V V Si V V V Si V V V Si V V V Si V V V Si V V V Si V V V Si V V V Si V V V Si V V V Si V V V Si V V V Si V V V Si V V V Si V V V Si V V V Si V V V Si V V V Si V V V Si V V V Si V V V Si V V V Si V V V Si V V V Si V V V Si V Sb Sb Ta Ta Sb Sb Sb Sb Ta Ta Sb Sb Sb Sb Ta Ta Sb Sb Sb Sb Ta Ta Sb Sb Sb Sb Ta Ta Sb Sb Sb Sb Ta Ta Sb Sb Sb Sb Ta Ta Sb Sb Sb Sb Ta Ta Sb Sb Sb Sb Ta Ta Sb Sb Sb Sb Ta Ta Sb Sb Sb Sb Ta Ta Sb Sb Sb Sb Ta Ta Sb Sb", "substrate_atoms": 120, "positions_from_the_learned_potential_A": [[1.04, 14.02, 6.61], [3.63, 14.02, 6.61], [2.33, 2.33, 6.59], [9.35, 2.34, 7.57], [2.33, 1.15, 8.86], [2.33, 3.52, 8.86], [9.34, 14.02, 8.89], [0.0, 2.34, 9.98], [1.17, 0.0, 11.16], [3.51, 0.0, 11.16], [2.34, 2.34, 11.16], [0.0, 2.33, 12.33], [2.33, 1.16, 13.48], [2.32, 3.51, 13.44], [0.0, 14.02, 13.5], [0.01, 2.33, 14.79], [1.12, 0.03, 15.85], [3.56, 0.01, 15.87], [2.33, 2.37, 15.72], [9.27, 2.43, 17.11], [1.04, 4.67, 6.61], [3.63, 4.67, 6.61], [2.33, 7.01, 6.59], [9.35, 7.01, 7.57], [2.33, 5.83, 8.86], [2.33, 8.19, 8.86], [9.34, 4.67, 8.89], [0.0, 7.01, 9.98], [1.17, 4.67, 11.16], [3.51, 4.67, 11.16], [2.34, 7.01, 11.16], [0.0, 7.02, 12.33], [2.32, 5.84, 13.44], [2.33, 8.19, 13.49], [0.01, 4.67, 13.49], [0.01, 7.02, 14.8], [1.14, 4.67, 15.87], [3.49, 4.67, 15.6], [2.34, 6.97, 15.73], [9.28, 6.92, 17.11], [1.04, 9.34, 6.61], [3.63, 9.34, 6.61], [2.33, 11.68, 6.59], [9.35, 11.68, 7.57], [2.33, 10.5, 8.86], [2.33, 12.86, 8.86], [9.34, 9.35, 8.89], [0.0, 11.68, 9.98], [1.17, 9.35, 11.16], [3.51, 9.35, 11.16], [2.34, 11.68, 11.16], [0.0, 11.68, 12.34], [2.33, 10.51, 13.48], [2.33, 12.86, 13.48], [9.35, 9.35, 13.5], [0.02, 11.68, 14.81], [1.12, 9.32, 15.84], [3.56, 9.35, 15.9], [2.36, 11.69, 15.75], [0.07, 11.71, 17.1], [5.72, 14.02, 6.61], [8.3, 14.02, 6.61], [7.01, 2.33, 6.59], [4.67, 2.34, 7.57], [7.01, 1.15, 8.86], [7.01, 3.52, 8.86], [4.67, 14.02, 8.89], [4.67, 2.34, 9.98], [5.84, 0.0, 11.16], [8.18, 0.0, 11.16], [7.01, 2.34, 11.16], [4.67, 2.32, 12.3], [7.01, 1.15, 13.46], [7.02, 3.52, 13.41], [4.66, 14.02, 13.5], [4.65, 2.33, 14.69], [5.78, 0.02, 15.8], [8.26, 0.04, 15.84], [7.0, 2.4, 15.62], [4.66, 2.46, 16.95], [5.72, 4.67, 6.61], [8.3, 4.67, 6.61], [7.01, 7.01, 6.59], [4.67, 7.01, 7.57], [7.01, 5.83, 8.86], [7.01, 8.19, 8.86], [4.67, 4.67, 8.89], [4.67, 7.01, 9.98], [5.84, 4.67, 11.16], [8.18, 4.67, 11.16], [7.01, 7.01, 11.16], [4.67, 7.03, 12.31], [7.02, 5.82, 13.41], [7.01, 8.19, 13.47], [4.66, 4.68, 13.4], [4.66, 7.02, 14.69], [5.81, 4.67, 15.6], [8.24, 4.67, 15.77], [7.0, 6.94, 15.63], [4.66, 6.87, 16.96], [5.72, 9.34, 6.61], [8.3, 9.34, 6.61], [7.01, 11.68, 6.59], [4.67, 11.68, 7.57], [7.01, 10.5, 8.86], [7.01, 12.86, 8.86], [4.67, 9.35, 8.89], [4.67, 11.68, 9.98], [5.84, 9.35, 11.16], [8.18, 9.35, 11.16], [7.01, 11.68, 11.16], [4.67, 11.68, 12.33], [7.01, 10.5, 13.46], [7.01, 12.87, 13.46], [4.66, 9.35, 13.51], [4.68, 11.68, 14.7], [5.79, 9.32, 15.81], [8.27, 9.31, 15.85], [7.02, 11.69, 15.65], [4.7, 11.7, 16.94], [8.81, 1.14, 29.25], [3.31, 1.15, 28.75], [1.31, 13.41, 27.73], [7.73, 2.89, 27.18], [5.46, 1.14, 26.87], [0.13, 1.15, 25.82], [2.77, 2.9, 25.26], [6.67, 2.89, 24.53], [4.57, 1.13, 23.91], [1.56, 1.15, 23.26], [8.78, 2.92, 22.69], [3.34, 13.4, 21.86], [5.95, 1.07, 21.39], [0.61, 1.14, 20.48], [7.77, 13.44, 20.15], [4.86, 2.85, 19.51], [2.61, 1.11, 18.31], [6.89, 1.12, 18.1], [8.81, 4.65, 29.25], [3.31, 4.65, 28.75], [1.31, 2.9, 27.73], [7.73, 6.4, 27.18], [5.46, 4.64, 26.87], [0.13, 4.65, 25.82], [2.77, 6.4, 25.26], [6.67, 6.39, 24.53], [4.57, 4.64, 23.91], [1.55, 4.64, 23.25], [8.78, 6.37, 22.7], [3.33, 2.9, 21.93], [6.0, 4.64, 21.43], [0.64, 4.64, 20.26], [7.75, 2.89, 20.08], [4.86, 6.44, 19.51], [3.03, 4.65, 18.24], [6.76, 4.65, 18.09], [8.81, 8.15, 29.25], [3.31, 8.16, 28.75], [1.31, 6.4, 27.73], [7.73, 9.9, 27.18], [5.46, 8.15, 26.87], [0.13, 8.16, 25.82], [2.77, 9.91, 25.26], [6.67, 9.9, 24.53], [4.57, 8.14, 23.91], [1.56, 8.14, 23.26], [8.78, 9.89, 22.76], [3.33, 6.39, 21.93], [5.95, 8.21, 21.39], [0.6, 8.15, 20.49], [7.76, 6.4, 20.08], [4.77, 9.84, 19.13], [2.6, 8.16, 18.32], [6.9, 8.17, 18.1], [8.81, 11.66, 29.25], [3.31, 11.66, 28.75], [1.31, 9.91, 27.73], [7.73, 13.41, 27.18], [5.46, 11.65, 26.87], [0.13, 11.66, 25.82], [2.77, 13.41, 25.26], [6.67, 13.4, 24.53], [4.57, 11.65, 23.91], [1.56, 11.66, 23.27], [8.78, 13.43, 22.76], [3.35, 9.9, 21.86], [5.88, 11.65, 21.29], [0.53, 11.66, 20.55], [7.77, 9.87, 20.16], [4.77, 13.45, 19.14], [2.59, 11.6, 18.49], [6.92, 11.65, 18.25]], "relaxed_positions_A": [[1.04, 14.02, 6.61], [3.63, 14.02, 6.61], [2.33, 2.33, 6.59], [9.35, 2.34, 7.57], [2.33, 1.15, 8.86], [2.33, 3.52, 8.86], [9.34, 14.02, 8.89], [0.0, 2.34, 9.98], [1.17, 0.0, 11.16], [3.51, 0.0, 11.16], [2.34, 2.34, 11.16], [0.0, 2.33, 12.37], [2.33, 1.18, 13.5], [2.31, 3.5, 13.47], [0.0, 14.04, 13.54], [0.02, 2.36, 14.88], [1.18, 0.03, 15.88], [3.61, 0.01, 15.83], [2.36, 2.36, 15.73], [9.43, 1.69, 17.42], [1.04, 4.67, 6.61], [3.63, 4.67, 6.61], [2.33, 7.01, 6.59], [9.35, 7.01, 7.57], [2.33, 5.83, 8.86], [2.33, 8.19, 8.86], [9.34, 4.67, 8.89], [0.0, 7.01, 9.98], [1.17, 4.67, 11.16], [3.51, 4.67, 11.16], [2.34, 7.01, 11.16], [0.0, 7.01, 12.37], [2.31, 5.85, 13.48], [2.33, 8.16, 13.51], [0.0, 4.67, 13.54], [0.01, 6.97, 14.88], [1.18, 4.67, 15.88], [3.49, 4.67, 15.65], [2.36, 6.98, 15.73], [9.43, 7.73, 17.43], [1.04, 9.34, 6.61], [3.63, 9.34, 6.61], [2.33, 11.68, 6.59], [9.35, 11.68, 7.57], [2.33, 10.5, 8.86], [2.33, 12.86, 8.86], [9.34, 9.35, 8.89], [0.0, 11.68, 9.98], [1.17, 9.35, 11.16], [3.51, 9.35, 11.16], [2.34, 11.68, 11.16], [0.0, 11.69, 12.37], [2.33, 10.53, 13.52], [2.33, 12.84, 13.51], [9.35, 9.34, 13.55], [0.02, 11.71, 14.88], [1.19, 9.33, 15.87], [3.61, 9.35, 15.85], [2.36, 11.7, 15.81], [0.06, 11.42, 17.25], [5.72, 14.02, 6.61], [8.3, 14.02, 6.61], [7.01, 2.33, 6.59], [4.67, 2.34, 7.57], [7.01, 1.15, 8.86], [7.01, 3.52, 8.86], [4.67, 14.02, 8.89], [4.67, 2.34, 9.98], [5.84, 0.0, 11.16], [8.18, 0.0, 11.16], [7.01, 2.34, 11.16], [4.67, 2.33, 12.31], [7.03, 1.18, 13.49], [7.03, 3.51, 13.46], [4.67, 14.01, 13.48], [4.67, 2.33, 14.65], [5.77, 0.03, 15.8], [8.23, 0.04, 15.91], [7.0, 2.38, 15.66], [4.67, 2.55, 16.99], [5.72, 4.67, 6.61], [8.3, 4.67, 6.61], [7.01, 7.01, 6.59], [4.67, 7.01, 7.57], [7.01, 5.83, 8.86], [7.01, 8.19, 8.86], [4.67, 4.67, 8.89], [4.67, 7.01, 9.98], [5.84, 4.67, 11.16], [8.18, 4.67, 11.16], [7.01, 7.01, 11.16], [4.67, 7.02, 12.31], [7.04, 5.84, 13.46], [7.01, 8.17, 13.51], [4.67, 4.68, 13.41], [4.66, 7.02, 14.66], [5.83, 4.67, 15.63], [8.21, 4.67, 15.85], [6.99, 6.96, 15.67], [4.67, 6.75, 17.01], [5.72, 9.34, 6.61], [8.3, 9.34, 6.61], [7.01, 11.68, 6.59], [4.67, 11.68, 7.57], [7.01, 10.5, 8.86], [7.01, 12.86, 8.86], [4.67, 9.35, 8.89], [4.67, 11.68, 9.98], [5.84, 9.35, 11.16], [8.18, 9.35, 11.16], [7.01, 11.68, 11.16], [4.67, 11.69, 12.33], [7.01, 10.52, 13.5], [7.01, 12.86, 13.5], [4.67, 9.34, 13.47], [4.66, 11.63, 14.68], [5.74, 9.34, 15.8], [8.21, 9.33, 15.91], [6.99, 11.7, 15.71], [4.66, 11.87, 16.96], [8.7, 1.12, 29.35], [3.21, 1.13, 28.84], [1.21, 13.4, 27.83], [7.63, 2.88, 27.27], [5.36, 1.12, 26.97], [0.02, 1.13, 25.91], [2.67, 2.88, 25.36], [6.56, 2.87, 24.63], [4.47, 1.12, 24.01], [1.45, 1.13, 23.35], [8.68, 2.89, 22.77], [3.27, 13.39, 22.0], [5.91, 1.08, 21.48], [0.55, 1.19, 20.44], [7.75, 13.46, 20.18], [4.77, 2.84, 19.61], [2.7, 1.04, 18.29], [6.75, 1.11, 18.16], [8.7, 4.63, 29.35], [3.21, 4.63, 28.84], [1.21, 2.88, 27.83], [7.63, 6.38, 27.27], [5.36, 4.63, 26.97], [0.02, 4.63, 25.91], [2.67, 6.38, 25.36], [6.56, 6.38, 24.63], [4.47, 4.62, 24.01], [1.44, 4.63, 23.36], [8.68, 6.37, 22.77], [3.23, 2.88, 22.03], [5.91, 4.63, 21.52], [0.57, 4.63, 20.39], [7.66, 2.9, 20.14], [4.77, 6.43, 19.62], [2.96, 4.64, 18.29], [6.5, 4.64, 18.17], [8.7, 8.13, 29.35], [3.21, 8.14, 28.84], [1.21, 6.39, 27.83], [7.63, 9.89, 27.27], [5.36, 8.13, 26.97], [0.02, 8.14, 25.91], [2.67, 9.89, 25.36], [6.56, 9.88, 24.63], [4.47, 8.13, 24.01], [1.45, 8.13, 23.35], [8.69, 9.87, 22.81], [3.24, 6.37, 22.04], [5.92, 8.18, 21.48], [0.55, 8.07, 20.44], [7.66, 6.37, 20.15], [4.73, 9.85, 19.34], [2.71, 8.21, 18.3], [6.74, 8.16, 18.16], [8.7, 11.64, 29.35], [3.21, 11.64, 28.84], [1.21, 9.89, 27.83], [7.63, 13.39, 27.27], [5.36, 11.64, 26.97], [0.02, 11.64, 25.91], [2.67, 13.39, 25.36], [6.56, 13.39, 24.63], [4.47, 11.63, 24.01], [1.46, 11.64, 23.36], [8.69, 13.41, 22.81], [3.28, 9.88, 22.0], [5.89, 11.63, 21.38], [0.48, 11.65, 20.58], [7.77, 9.81, 20.17], [4.72, 13.39, 19.33], [2.62, 11.56, 18.64], [6.84, 11.62, 18.33]], "largest_force_eV_per_A": 0.021}, "notes_on_the_results": {"warnings": ["TaSb₂ has few states at its Fermi level, which its faces, strain or doping can therefore move, and it's calculated without spin–orbit coupling."]}, "run_times": ["structure search with the learned potential PET-MAD and D3 (192 atoms): 471 s on 16 vCPUs (AMD EPYC).", "r²SCAN+rVV10 relaxation of a slab in our DFT code, 6 runs (72 to 192 atoms): 105 to 1,979 s each on 16 vCPUs (AMD EPYC, Intel Xeon).", "r²SCAN+rVV10 single point of a slab in our DFT code, 4 runs (120 to 192 atoms): 139 to 1,042 s each on 60 vCPUs (AMD EPYC, Intel Xeon).", "r²SCAN+rVV10 single point of a slab in our DFT code (72 atoms): 114 s on 16 vCPUs (AMD EPYC)."]}